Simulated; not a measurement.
{"formula": "Ca3Pd7Ge4", "space_group": "C2/m", "property": "Bader charges", "method": {"name": "r²SCAN, with Bader's analysis of the density", "program": "our DFT code", "known_error": "In our tests on over 100 crystals, our DFT code's and VASP's mean charges of an element differed by 0.01 e in the median, and by about 0.3 e at most, in perchlorates, where our DFT code's match a calculation with all the electrons."}, "notes": ["Sites are numbered by element in the order of the structure's list, and are given only where an element's atoms differ by 0.05 e or more.", "A Bader charge is not an oxidation state: in a salt it's usually smaller, and in an alloy it also counts how the atoms share the space.", "Our own script averages the atoms' charges, and gives any maximum of the density on a bond between two like atoms of a non-metal or metalloid to those atoms.", "Electrons between the atoms, as in an electride, count as an atom's unless the density has a maximum there."], "structure": {"cell": {"a": 15.736, "b": 4.103, "c": 9.519, "beta": 125.29}, "sites": [["Ca", "2a", 0, 0, 0], ["Ca", "4i", 0.3302, 0, 0.3354], ["Pd", "2c", 0, 0, 0.5], ["Pd", "4i", 0.1683, 0, 0.4228], ["Pd", "4i", 0.3054, 0, 0.9628], ["Pd", "4i", 0.4924, 0, 0.7228], ["Ge", "4i", 0.1116, 0, 0.8309], ["Ge", "4i", 0.3348, 0, 0.728]], "relaxed_in": "r²SCAN", "starting_structure": "a calculated one from the Alexandria database"}, "values": {"mean_charges_e": {"Ca": 1.4, "Pd": -0.57, "Ge": -0.05}, "charges_of_unlike_sites_e": {"Pd1": -0.6, "Pd2": -0.57, "Pd3": -0.6, "Pd4": -0.55, "Ge1": -0.02, "Ge2": -0.07}, "mean_basin_volumes_Å3": {"Ca": 12.8, "Pd": 20.2, "Ge": 17.8}}, "ground_state": {"method": "r²SCAN", "program": "our DFT code", "energy_above_hull_meV_per_atom": 21, "magnetic_order": "none"}, "run_times": {"this_property": ["Our DFT code, r²SCAN single point with Bader charges (14 atoms, 400 k-points): 26 s on 16 vCPUs (AMD EPYC)."]}}